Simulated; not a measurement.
{"title": "On HfF₄(-111), one Hf atom takes 4 H in exchange for the surface's halide", "sort": "ligand exchange", "process": "A model of a step in thermal atomic layer etching. Materials and reagents are varied systematically, so this pair needn't be a known or workable etch.", "surface": "HfF₄(-111). The reacting atom is one of the top Hf atoms, chosen for its low coordination. It starts with 6 F as neighbours, of which 2 F are terminal.", "notation": "Each energy is that of its equation's right side less the left, so it's negative where energy is released. What isn't in square brackets is a gas.", "series": [{"series": "On fluorides and fluorinated surfaces, a metal atom takes 4 H in exchange for the surface's halide", "what_changes": "the surface", "here": "HfF₄(-111)"}, {"series": "On surfaces of HfF₄, a metal atom takes 4 H in exchange for the surface's halide", "what_changes": "the face or the site", "here": "HfF₄(-111)"}, {"series": "On HfF₄(-111), one Hf atom takes 4 of an anionic ligand in exchange for the surface's halide", "what_changes": "the ligand", "here": "H"}, {"series": "On HfF₄(-111), one Hf atom takes one H after another", "what_changes": "their number", "here": 4}, {"series": "On fluorides and fluorinated surfaces, a metal atom takes as many H as its valence", "what_changes": "the surface", "here": "HfF₄(-111)"}], "method": {"slab": "The slab was cut from the crystal, at r²SCAN+rVV10's lattice, as a stoichiometric and nonpolar one whose ending the learned potential PET-MAD chose. Both its sides were relaxed in r²SCAN+rVV10 before its lowest atoms were held. For this record DFT relaxed all but the 69 held atoms of the slab's 195 (Hf₃₉F₁₅₆), in a periodic cell of 12.51 by 15.25 Å at 111° (1.78 nm²) that is 35 Å high.", "dft": "Plane-wave PAW DFT in our DFT code, with a cutoff of 570 eV (around which the plane waves fade out), the Γ point alone, Gaussian smearing of 0.02 eV and a dipole correction. Each gas is one molecule in a box, at the same cutoff. Structures were converged on r²SCAN+rVV10's own forces, to 0.03 eV/Å unless a doubt says otherwise, by our optimiser, in which a learned potential only chooses the next point. Each energy is then a single point with a search for lower electronic states, magnetic ones included. The values in HSE06-D3(BJ), rev-vdW-DF2, RPBE and ωB97M-V are such single points on r²SCAN+rVV10's structures, and not those methods' own minima or saddles. RPBE has no dispersion term, so can put a state that dispersion binds, as it does a large adsorbed molecule, far too high.", "search": "Each changed surface was searched with the potential PET-MAD-S 1.6, learned from r²SCAN without spin, with D3(BJ) added, in 432 to 624 relaxations from random starts, short hot dynamics, ligands placed anew and hops of anions. Only forms in which every ligand is whole and bonded to the reacting atom, and no other metal atom has moved by over 1.6 Å, were counted. Those counts include a deeper search, from new starts and with more moves of anions, for the surface with 3 H on its Hf atom and 3 F fewer, the surface with 4 H on its Hf atom and 4 F fewer and the surface without its Hf atom and 4 F. The vacancy was also searched without the limit on moves, which gained 0.1 eV at most. More starts were then made from these states' forms and their relatives' (with other ligands, or more or fewer, on this slab or a like one), and most were first relaxed and ranked with a second learned potential. Such a start led DFT to the given form of [the surface with 4 H on its Hf atom and 4 F fewer]. This record's counts and times leave out that ranking, and the starts that weren't kept. Molecules' shapes and spins were searched with the learned potential OrbMol-v2. DFT relaxed the lowest one or few of each, and its own lowest is given. A lower form may exist.", "crystal": "The bulk crystal is HfF₄ in the space group C2/c, relaxed in r²SCAN+rVV10, with a 3×3×4 mesh of k-points."}, "known_errors": ["This sort missed our check against the temperatures at which chlorosilanes and TiCl₄ begin to etch fluoride powders, which tests only an order. Over 17 cases, the energy of an atom's whole removal from one flat face in r²SCAN+rVV10 put 28 of 38 like pairs (74%) in the measured order, where the mark was 75% and chance gives 50%. Those cases rest on seven slabs, and no other ligand or sort of surface was tested.", "A search with twice the effort and another seed led DFT to a form of one of the changed surfaces over 0.1 eV lower in 11 of 46 repeated cases (by up to 1.33 eV). Those repeats were made without any deeper search. On halides, slabs with 1.5 to 2.1 times the atoms changed 12 cases' energies by 0.076 eV on average (2.1% of their mean size), and by at most 0.22. VASP, on the same structures and where it found the same total moments, changed 26 cases' energies by 0.035 eV on average (1.3% of their mean size), and by at most 0.18. A finer k-mesh changed 24 cases' energies by 0.007 eV on average (0.2% of their mean size), and by at most 0.08.", "With two or more ligands on the atom, one search alone can miss a far lower form. ", "Molecules and crystals passed our check of the changes between like cases, against measured or tabulated enthalpies, which include the vibrations that these energies lack. r²SCAN+rVV10's mean errors, with their shares of the enthalpies' mean size, were 0.17 eV (5%) for 19 sublimations of halides, 0.10 eV (9%) for 13 gaseous dimers and adducts, 0.31 eV (33%) for 9 gas reactions that each exchange two to four F for Cl (half of it from InF₃ alone) and 0.33 eV (35%) for 4 reactions that form gaseous acetylacetonates. In the first two groups its values mostly lie above the enthalpies. On r²SCAN+rVV10's structures the four shares were 4, 8, 50 and 52% in HSE06-D3(BJ); 11, 10, 39 and 46% in rev-vdW-DF2; 43, 42, 41 and 53% in RPBE; 4, 5, 35 and 24% in ωB97M-V.", "Energies are electronic ones, extrapolated to no smearing, with no zero-point, thermal or entropy terms and no spin–orbit coupling. They hold for this slab and coverage, and the slab's size wasn't varied for this case.", "These are differences between minima. No barrier was calculated, nor any decomposition of the ligands, and each gas is the one written molecule, though some would condense or form larger ones."], "values": [{"quantity": "energy to take up the last ligand from its acid", "definition": "[the surface with 3 H on its Hf atom and 3 F fewer] + H₂ → [the surface with 4 H on its Hf atom and 4 F fewer] + HF", "eV": {"r²SCAN+rVV10": 2.09, "HSE06-D3(BJ)": 1.79, "rev-vdW-DF2": 1.91, "RPBE": 1.64, "ωB97M-V": 1.99}, "agreement": "The 4 methods with dispersion agree on the sign, and span 0.30 eV, or 14% of r²SCAN+rVV10's value. RPBE, without dispersion, has the same sign as r²SCAN+rVV10."}, {"quantity": "energy for the atom to leave with its ligands", "definition": "[the surface with 4 H on its Hf atom and 4 F fewer] → [the surface without its Hf atom and 4 F] + HfH₄", "eV": {"r²SCAN+rVV10": 4.13, "HSE06-D3(BJ)": 4.2, "rev-vdW-DF2": 3.9, "RPBE": 3.07, "ωB97M-V": 3.85}, "agreement": "The 4 methods with dispersion agree on the sign, and span 0.35 eV, or 8% of r²SCAN+rVV10's value. RPBE, without dispersion, has the same sign as r²SCAN+rVV10."}, {"quantity": "energy for the atom to leave as its plain halide", "definition": "[the starting surface] → [the surface without its Hf atom and 4 F] + HfF₄", "eV": {"r²SCAN+rVV10": 2.96, "HSE06-D3(BJ)": 2.79, "rev-vdW-DF2": 2.35, "RPBE": 1.16, "ωB97M-V": 2.95}, "agreement": "The 4 methods with dispersion agree on the sign, and span 0.61 eV, or 21% of r²SCAN+rVV10's value. RPBE, without dispersion, has the same sign as r²SCAN+rVV10."}, {"quantity": "energy of the whole removal from this site", "definition": "[the starting surface] + 4 H₂ → [the surface without its Hf atom and 4 F] + HfH₄ + 4 HF", "eV": {"r²SCAN+rVV10": 12.59, "HSE06-D3(BJ)": 11.6, "rev-vdW-DF2": 11.76, "RPBE": 10.1, "ωB97M-V": 11.96}, "agreement": "The 4 methods with dispersion agree on the sign, and span 0.99 eV, or 8% of r²SCAN+rVV10's value. RPBE, without dispersion, has the same sign as r²SCAN+rVV10."}, {"quantity": "energy of the whole removal from the bulk crystal", "definition": "[one Hf atom's share of the bulk crystal] + 4 H₂ → HfH₄ + 4 HF", "eV": {"r²SCAN+rVV10": 12.35, "HSE06-D3(BJ)": 11.19, "rev-vdW-DF2": 11.39, "RPBE": 9.42, "ωB97M-V": 11.78}, "agreement": "The 4 methods with dispersion agree on the sign, and span 1.16 eV, or 9% of r²SCAN+rVV10's value. RPBE, without dispersion, has the same sign as r²SCAN+rVV10."}, {"quantity": "energy to take up the last ligand from another reagent", "definition": "[the surface with 3 H on its Hf atom and 3 F fewer] + SiH₄ → [the surface with 4 H on its Hf atom and 4 F fewer] + SiH₃F", "eV": {"r²SCAN+rVV10": 0.94, "HSE06-D3(BJ)": 0.79, "rev-vdW-DF2": 0.81, "RPBE": 0.67, "ωB97M-V": 0.88}, "agreement": "The 4 methods with dispersion agree on the sign, and span 0.15 eV, or 16% of r²SCAN+rVV10's value. RPBE, without dispersion, has the same sign as r²SCAN+rVV10."}, {"quantity": "energy of the whole removal from this site by that reagent", "definition": "[the starting surface] + 4 SiH₄ → [the surface without its Hf atom and 4 F] + HfH₄ + 4 SiH₃F", "eV": {"r²SCAN+rVV10": 7.96, "HSE06-D3(BJ)": 7.61, "rev-vdW-DF2": 7.36, "RPBE": 6.2, "ωB97M-V": 7.55}, "agreement": "The 4 methods with dispersion agree on the sign, and span 0.60 eV, or 8% of r²SCAN+rVV10's value. RPBE, without dispersion, has the same sign as r²SCAN+rVV10."}], "notes": ["In the search for the surface with 3 H on its Hf atom and 3 F fewer, the learned potential met a form 3.43 eV below its own lowest, in which a ligand broke up or bonded to another atom than a metal's, and which DFT didn't calculate. That potential is unreliable where electrons pass to such a metal: it put a hydride on ZrF₄ 2.2 eV lower with its H moved to an F, which in r²SCAN+rVV10 is 2.7 eV higher.", "With 3 H, a form with a ligand on a neighbouring atom may lie lower.", "With 3 H, 1 H lies under the surface, and no way there was calculated. So that state's energy isn't that of binding on top.", "In the search for the surface with 4 H on its Hf atom and 4 F fewer, the learned potential met a form 3.32 eV below the given one, in which a ligand broke up or bonded to another atom than a metal's, and which DFT didn't calculate. That potential is unreliable where electrons pass to such a metal: it put a hydride on ZrF₄ 2.2 eV lower with its H moved to an F, which in r²SCAN+rVV10 is 2.7 eV higher.", "With 4 H, a form with a ligand on a neighbouring atom may lie lower.", "With 4 H, 2 H lie under the surface, and no way there was calculated. So that state's energy isn't that of binding on top."], "states": {"about": "All of these are r²SCAN+rVV10's, unless a key names another method. An atom's number is its place in the cell, and a bonded neighbour is any atom within about 1.3 times the sum of the covalent radii. A slab's gap and edges are those of the whole thin slab at its k-points, surface states and underside included, so they aren't the material's own. Where a molecule has no bound empty level, its LUMO is a state of its box. The dipole is the whole cell's, and is positive where its positive end is on top. Numbers differ from state to state. Positions are those of the reacting atom, its ligands and their bonded neighbours, or of the atoms around a vacancy, with the vacuum along +z.", "each": [{"state": "the starting surface", "formula": "Hf₃₉F₁₅₆", "bonded_neighbours_Å": {"Hf13": "F174 1.88, F175 1.88, F153 2.07, F76 2.08, F77 2.09, F82 2.13"}, "bonds_that_tie_it_to_the_surface_Å": {"Hf13": [2.07, 2.08, 2.09, 2.13]}, "bader_charges_e": {"Hf13": 2.89}, "gap_eV": {"r²SCAN+rVV10": 6.02, "HSE06-D3(BJ)": 7.61}, "band_edges_from_the_vacuum_eV": {"r²SCAN+rVV10": {"highest_filled": -10.51, "lowest_empty": -4.49}, "HSE06-D3(BJ)": {"highest_filled": -11.7, "lowest_empty": -4.09}}, "dipole_e_Å": -0.11, "positions_Å": "Hf13 6.33 10.29 19.48; F76 5.63 12.05 18.63; F77 7.32 10.35 17.64; F82 4.81 9.64 18.13; F153 6.89 8.31 19.21; F174 7.81 11.00 20.38; F175 5.08 10.06 20.86"}, {"state": "the surface with 3 H on its Hf atom and 3 F fewer", "formula": "Hf₃₉H₃F₁₅₃", "other_starts_relaxed_by_dft_lie_higher_by_eV": [0.08, 0.16, 0.17, 0.25, 0.34], "bonded_neighbours_Å": {"Hf13": "F177 1.89, F172 1.89, F76 2.09, F151 2.27, H194 1.92, H195 2.00, H193 2.10"}, "bonds_that_tie_it_to_the_surface_Å": {"Hf13": [2.09, 2.27]}, "ligands'_bonds_to_metal_atoms_Å": ["H: H193–Hf9 1.96, H193–Hf13 2.10", "H: H194–Hf13 1.92, H194–Hf33 1.86", "H: H195–Hf9 1.97, H195–Hf13 2.00"], "rise_from_its_starting_place_Å": -0.37, "bader_charges_e": {"Hf13": 2.67, "H193": -0.55, "H194": -0.54, "H195": -0.55, "sum over the ligands": -1.63}, "gap_eV": {"r²SCAN+rVV10": 4.3, "HSE06-D3(BJ)": 5.35}, "dipole_e_Å": -0.13}, {"state": "the surface with 4 H on its Hf atom and 4 F fewer", "formula": "Hf₃₉H₄F₁₅₂", "other_starts_relaxed_by_dft_lie_higher_by_eV": [0.09, 0.26, 0.35, 0.35], "bonded_neighbours_Å": {"Hf13": "F171 1.89, F172 1.90, F150 2.20, H193 1.94, H194 1.98, H195 1.98, H192 2.08"}, "bonds_that_tie_it_to_the_surface_Å": {"Hf13": [2.2]}, "ligands'_bonds_to_metal_atoms_Å": ["H: H192–Hf9 1.97, H192–Hf13 2.08", "H: H193–Hf13 1.94, H193–Hf33 1.86", "H: H194–Hf9 1.96, H194–Hf13 1.98", "H: H195–Hf11 1.91, H195–Hf13 1.98"], "rise_from_its_starting_place_Å": -0.5, "bader_charges_e": {"Hf13": 2.6, "H192": -0.55, "H193": -0.54, "H194": -0.55, "H195": -0.56, "sum over the ligands": -2.2}, "gap_eV": {"r²SCAN+rVV10": 4.29, "HSE06-D3(BJ)": 5.34}, "band_edges_from_the_vacuum_eV": {"r²SCAN+rVV10": {"highest_filled": -8.81, "lowest_empty": -4.52}, "HSE06-D3(BJ)": {"highest_filled": -9.45, "lowest_empty": -4.11}}, "dipole_e_Å": -0.12, "positions_Å": "Hf9 4.89 13.03 16.99; Hf11 7.68 10.61 15.67; Hf13 5.95 10.47 18.98; Hf33 4.11 8.69 16.55; F150 6.95 8.54 18.66; F171 7.27 10.74 20.31; F172 4.39 10.78 20.01; H192 4.91 11.08 17.29; H193 4.75 9.14 18.25; H194 5.77 12.42 18.63; H195 7.25 10.83 17.52"}, {"state": "H₂", "formula": "H₂", "bonded_neighbours_Å": {"H1": "H2 0.74"}, "bader_charges_e": {"H1": 0.0, "H2": 0.0}}, {"state": "HF", "formula": "HF", "bonded_neighbours_Å": {"H1": "F2 0.92"}, "bader_charges_e": {"H1": 0.72, "F2": -0.72}}, {"state": "the surface without its Hf atom and 4 F", "formula": "Hf₃₈F₁₅₂", "other_starts_relaxed_by_dft_lie_higher_by_eV": [0.0, 0.03, 0.03, 0.12], "bonded_neighbours_Å": {"F170": "Hf32 2.03, Hf9 2.42", "F75": "Hf35 2.17, Hf11 2.18", "Hf9": "8 F at 1.87 to 2.57", "Hf35": "F174 1.87, F149 2.04, F161 2.04, F155 2.13, F139 2.15, F75 2.17, F152 2.21", "Hf32": "F170 2.03, F152 2.04, F79 2.04, F80 2.07, F73 2.10, F154 2.11, F142 2.14", "F149": "Hf35 2.04, Hf20 2.21", "Hf20": "8 F at 1.90 to 2.27"}, "gap_eV": {"r²SCAN+rVV10": 6.05, "HSE06-D3(BJ)": 7.62}, "dipole_e_Å": 0.03, "positions_Å": "Hf9 4.80 12.93 17.19; Hf20 10.87 8.55 17.15; Hf32 4.08 8.89 16.50; Hf35 7.25 6.85 17.81; F75 7.18 8.93 17.17; F149 9.14 7.55 18.10; F170 4.79 10.53 17.47"}, {"state": "HfH₄", "formula": "HfH₄", "bonded_neighbours_Å": {"Hf1": "H2 1.82, H4 1.82, H3 1.82, H5 1.83"}, "bader_charges_e": {"Hf1": 2.21, "H2": -0.55, "H3": -0.55, "H4": -0.55, "H5": -0.55}, "homo_lumo_gap_eV": {"r²SCAN+rVV10": 4.67, "HSE06-D3(BJ)": 5.68}, "positions_Å": "Hf1 7.76 8.15 7.89; H2 7.14 9.23 6.56; H3 7.94 9.11 9.43; H4 9.38 7.47 7.40; H5 6.59 6.77 8.17"}, {"state": "HfF₄", "formula": "HfF₄", "bonded_neighbours_Å": {"Hf1": "F5 1.89, F2 1.89, F4 1.89, F3 1.89"}, "bader_charges_e": {"Hf1": 2.78, "F5": -0.69}}, {"state": "SiH₄", "formula": "SiH₄", "bonded_neighbours_Å": {"Si1": "H2 1.48, H4 1.48, H3 1.48, H5 1.48"}, "bader_charges_e": {"Si1": 2.77, "H5": -0.69}}, {"state": "SiH₃F", "formula": "SiH₃F", "bonded_neighbours_Å": {"Si1": "H3 1.48, H2 1.48, H4 1.48, F5 1.60"}, "bader_charges_e": {"Si1": 2.96, "H4": -0.7, "F5": -0.87}}]}, "run_times": ["r²SCAN+rVV10 relaxation in our DFT code, with the learned potential PET-MAD choosing the steps, 22 runs (190 to 195 atoms): 114 to 1,067 s each on 16 vCPUs (AMD EPYC, AMD EPYC 9755, Intel Xeon, Intel Xeon 6975P-C).", "r²SCAN+rVV10 single point in our DFT code, with a search for lower electronic states, 22 runs (190 to 195 atoms): 248 to 900 s each on 16 vCPUs (AMD EPYC, AMD EPYC 9755, Intel Xeon).", "search for low forms with the learned potential PET-MAD and D3(BJ), 12 runs (190 to 195 atoms): 3,188 to 8,924 s each on 16 vCPUs (AMD EPYC, Intel Xeon).", "rev-vdW-DF2 single point in our DFT code, with a search for lower electronic states, 5 runs (190 to 195 atoms): 109 to 279 s each on 16 vCPUs (AMD EPYC, AMD EPYC 9755, Intel Xeon).", "RPBE single point in our DFT code, with a search for lower electronic states, 5 runs (190 to 195 atoms): 110 to 237 s each on 16 vCPUs (AMD EPYC, AMD EPYC 9755, Intel Xeon).", "HSE06-D3(BJ) single point in our DFT code, with a search for lower electronic states (195 atoms): 31 s on one H200.", "ωB97M-V single point in our DFT code, with a search for lower electronic states (195 atoms): 111 s on one H200.", "HSE06-D3(BJ) single point in our DFT code, with a search for lower electronic states, 4 runs (190 to 195 atoms): 33 to 35 s each on one H100.", "ωB97M-V single point in our DFT code, with a search for lower electronic states, 4 runs (190 to 195 atoms): 108 to 123 s each on one H100.", "search for a molecule's low forms with the learned potential OrbMol-v2, 6 runs (2 to 5 atoms): 13 to 18 s each on 8 vCPUs (AMD EPYC, Intel Xeon).", "r²SCAN+rVV10 relaxation of a molecule in our DFT code, with the learned potential OrbMol-v2 choosing the steps, 6 runs (2 to 5 atoms): 10 to 37 s each on 16 vCPUs (AMD EPYC).", "r²SCAN+rVV10 single point of a molecule in our DFT code, with a search for lower electronic states, 6 runs (2 to 5 atoms): 32 to 128 s each on 8 vCPUs (AMD EPYC).", "rev-vdW-DF2 single point of a molecule in our DFT code, with a search for lower electronic states, 6 runs (2 to 5 atoms): 16 to 40 s each on 8 vCPUs (AMD EPYC).", "RPBE single point of a molecule in our DFT code, with a search for lower electronic states, 6 runs (2 to 5 atoms): 8 to 22 s each on 8 vCPUs (AMD EPYC).", "HSE06-D3(BJ) single point of a molecule in our DFT code, with a search for lower electronic states, 5 runs (2 to 5 atoms): 19 to 55 s each on 8 vCPUs (AMD EPYC).", "ωB97M-V single point of a molecule in our DFT code, with a search for lower electronic states, 5 runs (2 to 5 atoms): 66 to 215 s each on 8 vCPUs (AMD EPYC).", "HSE06-D3(BJ) single point of a molecule in our DFT code, with a search for lower electronic states (5 atoms): 11 s on one H200.", "ωB97M-V single point of a molecule in our DFT code, with a search for lower electronic states (5 atoms): 17 s on one H100.", "r²SCAN+rVV10 single point of the bulk crystal in our DFT code, with a search for lower electronic states (30 atoms): 32 s on 16 vCPUs (AMD EPYC).", "rev-vdW-DF2 single point of the bulk crystal in our DFT code, with a search for lower electronic states (30 atoms): 13 s on 16 vCPUs (AMD EPYC).", "RPBE single point of the bulk crystal in our DFT code, with a search for lower electronic states (30 atoms): 12 s on 16 vCPUs (AMD EPYC).", "HSE06-D3(BJ) single point of the bulk crystal in our DFT code, with a search for lower electronic states (30 atoms): 26 s on one H200.", "ωB97M-V single point of the bulk crystal in our DFT code, with a search for lower electronic states (30 atoms): 43 s on one H200."]}